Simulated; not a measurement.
{"formula": "ZrNi4B", "space_group": "P6/mmm", "property": "electric field gradients and quadrupole couplings", "method": {"name": "r²SCAN", "program": "our DFT code", "known_error": "In our tests on 74 crystals, 83 quadrupole couplings of various elements lay typically 10% from the measured ones, and within 25% four times in five, though small ones can be far off."}, "notes": ["The gradients are for atoms at rest. Vzz is the tensor's principal value of largest size. A coupling is the size of eQVzz/h, for the isotope's tabulated quadrupole moment Q (Stone, IAEA, INDC(NDS)-0833, 2021). A site's number counts its element's sites in the structure's order."], "caution": "Some of these results are doubtful; see the notes after them.", "values": {"sites": {"Zr1": {"Vzz_1e21_V_per_m2": 7.79, "asymmetry": 0.0, "isotope": "91Zr", "quadrupole_coupling_size_MHz": 33.2, "highest_NQR_line_MHz": 9.95}, "Zr2": {"Vzz_1e21_V_per_m2": 2.87, "asymmetry": 0.0, "isotope": "91Zr", "quadrupole_coupling_size_MHz": 12.2, "highest_NQR_line_MHz": 3.66}, "Ni1": {"Vzz_1e21_V_per_m2": null}, "Ni2": {"Vzz_1e21_V_per_m2": -3.71, "asymmetry": 0.29, "isotope": "61Ni", "quadrupole_coupling_size_MHz": 14.5, "highest_NQR_line_MHz": 7.37}, "B": {"Vzz_1e21_V_per_m2": -0.78, "asymmetry": 0.0, "Vzz_axis": "along c", "isotope": "11B", "quadrupole_coupling_size_MHz": 0.762, "highest_NQR_line_MHz": 0.381}}}, "structure": {"cell": {"a": 4.794, "c": 6.913}, "sites": [["Zr", "1a", 0, 0, 0], ["Zr", "1b", 0, 0, 0.5], ["Ni", "2c", "1/3", "2/3", 0], ["Ni", "6i", 0.5, 0, 0.2887], ["B", "2d", "1/3", "2/3", 0.5]], "relaxed_in": "r²SCAN", "starting_structure": "a calculated one from the Alexandria database"}, "ground_state": {"method": "r²SCAN", "program": "our DFT code", "energy_above_hull_meV_per_atom": 31, "magnetic_order": "none"}, "notes_on_the_results": {"notes": ["In 10²¹ V/m², Vzz comes out as −0.31 (asymmetry 0.00) at Ni1. That isn't given as a value, since it changes much with the k-points.", "By Löwdin's projections, B's p orbital along the axis of Vzz holds 1.05 electrons, and the two across it 0.91 each on average. These counts move charge from anions to cations, so they compare only between sites with like neighbours, and to about 0.03 electron. In our tests an imbalance of under 0.2 electron followed the gradient poorly.", "The gradient at Ni2 is less sure than the known error says. In our repeats of gradients over 0.3 × 10²¹ V/m² that passed our other checks, our DFT code's and VASP's sizes differed by over a quarter at 17 of 48 sites of Ni and 12 of 44 of Ir, against 4% of all others.", "At Zr1, Zr2 and Ni2, a coarser mesh of k-points may change the gradient by up to a quarter, or by 0.04 × 10²¹ V/m² where it is small."]}, "run_times": {"this_property": ["Our DFT code, r²SCAN single point with electric field gradients, 2 runs (12 atoms): 18 s (847 k-points) and 29 s (1,521 k-points) on 4 vCPUs (AMD EPYC).", "Our DFT code, r²SCAN single point (12 atoms, 847 k-points): 31 s on 4 vCPUs (AMD EPYC).", "Together these used 5.2 vCPU-minutes."]}}